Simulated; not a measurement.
{"formula": "NdCu3Ru4O12", "space_group": "Im-3", "property": "relaxed structure and formation energy", "method": {"name": "r²SCAN", "program": "our DFT code", "known_error": "On compounds of trivalent lanthanides with 4f in the core in our tests, it missed measured volumes by 1.5% and five formation enthalpies by 0.1 eV per atom on average. Its competing phases and elements may have used one too. Put on one zero, their energies agreed within 0.13 meV per atom in nine of ten, but about one magnetic run in fifty ended in another state."}, "notes": ["A learned potential took the relaxation's first steps, and DFT finished it. No distortion of lower symmetry was looked for, except any that an order of spins or orbitals brings, so the crystal may be unstable against one.", "The hull is built from a list of measured and predicted phases of these elements, in the same method. Most of those were relaxed by a learned potential and then loosely by DFT, which in a few left the potential's cell as it was.", "The states at the Fermi level are averaged over about 0.1 eV.", "Our list of phases has no other structure of this formula, so none was compared.", "Nd is calculated as trivalent, with its 4f electrons held in the core, so their moment and levels are left out. Its PAW file is pslibrary's, regenerated with an added f projector that was set by agreement with VASP.", "Holding 4f in the core leaves false steps in formation energy from one lanthanide to the next. In our tests against measurement, and relative to La₂O₃, the sesquioxides in plain r²SCAN are bound too weakly by 0.4 eV for each Pr, 0.25 for Nd and 0.1 for Sm, and too strongly by up to 0.1 for Tb to Er and 0.2 for Tm. Gd's and Lu's, with 4f in the valence, are 0.15 and 0.2 too weak on that scale. The steps are smaller in alloys. The energy above the hull mostly cancels these steps. r²SCAN binds monovalent Cu in oxides too weakly against divalent Cu and the metal, by about 0.1 eV for each Cu atom in our test against measurement. So it makes Cu₂O unstable against CuO and Cu, though the real one is stable. A frozen 4f shell overstates the lanthanides' contraction. In our r²SCAN tests against measured cells, insulators' volumes were typically 2% too large with Pr or Nd and 1 to 2% too small with Dy to Tm, against 0.5% too large with Y, La or Lu.", "Without a U, r²SCAN can turn an insulating oxide or halide with moments into a metal.", "The calculation leaves out spin–orbit coupling, which is strong on Ru, and can change or remove the moments, and with them the order and any gap.", "r²SCAN can give a metal moments that are too large, or that the real one lacks, and can choose the wrong order."], "structure": {"cell": {"a": 7.455}, "sites": [["Nd", "2a", 0, 0, 0], ["Cu", "6b", 0, 0.5, 0.5], ["Ru", "8c", 0.25, 0.25, 0.25], ["O", "24g", 0, 0.171, 0.3062]], "relaxed_in": "r²SCAN", "before_relaxation": {"source": "a measured one from the Crystallography Open Database", "space_group": "Im-3", "cell": {"a": 7.455}, "sites": [["Nd", "2a", 0, 0, 0], ["Cu", "6b", 0, 0.5, 0.5], ["Ru", "8c", 0.25, 0.25, 0.25], ["O", "24g", 0, 0.1721, 0.305]]}}, "values": {"formation_energy_eV_per_atom": -1.363, "energy_above_hull_meV_per_atom": 14, "band_gap_eV": 0.0, "states_at_fermi_level_per_eV_per_atom": 0.37, "unenhanced_sommerfeld_coefficient_mJ_per_K2_per_mol_of_atoms": 0.87, "density_g_per_cm3": 7.46, "volume_Å3_per_atom": 10.36, "magnetic_order_without_4f_moments": "ferrimagnetic", "kind_of_order_is_decided_in_this_method": true, "net_moment_without_4f_moments_μB_per_formula_unit": 4.0, "dimensions_of_bonding": 3, "is_polar": false, "nearest_neighbours_Å": {"Cu–O": 1.93, "Ru–O": 2.0, "Nd–O": 2.61}, "neighbours": {"Nd": "12 O at 2.61 Å [NdO₁₂ icosahedron]", "Cu": "4 O at 1.93 Å [CuO₄ square, angles 83 to 97°]", "Ru": "6 O at 2.00 Å [RuO₆ octahedron]", "O": "1 Cu at 1.93 Å, 2 Ru at 2.00 Å and 1 Nd at 2.61 Å"}, "shortest_distances_of_other_pairs_Å": {"Nd–Ru": 3.23, "Cu–Ru": 3.23, "Nd–Cu": 3.73, "Cu–Cu": 3.73, "Ru–Ru": 3.73}, "lowest_mixture_of_other_formulas": [{"formula": "RuO2", "space_group": "P4_2/mnm", "share_of_atoms": 0.54, "formation_energy_eV_per_atom": -1.193, "structure_is_from": "the Materials Project"}, {"formula": "CuO", "space_group": "C2/c", "share_of_atoms": 0.24, "formation_energy_eV_per_atom": -0.771, "structure_is_from": "the Materials Project"}, {"formula": "Nd5Ru2O12", "space_group": "C2/m", "share_of_atoms": 0.19, "formation_energy_eV_per_atom": -2.882, "structure_is_by_analogy": true}, {"formula": "Cu", "share_of_atoms": 0.03}], "energy_above_that_mixture_meV_per_atom": 14}, "measured": ["Measured at an unlisted temperature: a = 7.455 Å (Muller et al., Materials Research Bulletin, 1986; COD 1008633). The relaxed volume is the same. In the measured cell, the relaxed fractional coordinates put every atom within 0.02 Å of its measured place.", "Measured: volume 10.36 Å³/atom (diffraction)."], "notes_on_the_results": {"notes": ["The formation energy is relative to double hcp Nd, fcc Cu, hcp Ru and O₂ molecules.", "The relaxed crystal is itself among the listed phases, one from the Materials Project, and the Materials Project or the COD lists a sample in its space group."]}, "run_times": {"relaxation_and_ground_state": ["Our DFT code, r²SCAN single point (20 atoms, 4×4×4 k-mesh, spin-polarised): 28 s on 4 vCPUs (AMD EPYC).", "Our DFT code, r²SCAN single point, 4 runs (spin-polarised, light settings): from 21 s (20 atoms, 5×5×5 k-mesh) to 4.4 min (40 atoms, 108 k-points) on 16 vCPUs (AMD EPYC), summing to 7.1 min.", "Our DFT code, r²SCAN single point (40 atoms, 108 k-points, spin-polarised, light settings): 4.8 min on 32 vCPUs (AMD EPYC).", "Our DFT code, r²SCAN relaxation, 2 runs (spin-polarised, 6 steps): 18 s (20 atoms, 6×6×6 k-mesh) and 3.4 min (40 atoms, 96 k-points) on 16 vCPUs (AMD EPYC).", "Our DFT code, r²SCAN single point, 4 runs (20 atoms, light settings): from 9 s (5×5×5 k-mesh) to 18 s (6×6×6 k-mesh, spin-polarised) on 4 vCPUs (AMD EPYC), summing to 53 s.", "Our DFT code, r²SCAN single point, 10 runs (spin-polarised): from 9 s (20 atoms, 5×5×5 k-mesh, light settings) to 35 s (40 atoms, 108 k-points, light settings) on 16 vCPUs (AMD EPYC), summing to 3.0 min.", "Our DFT code, r²SCAN single point, with its SCF unconverged (40 atoms, 108 k-points, spin-polarised, light settings): 7.7 min on 16 vCPUs (AMD EPYC).", "Our DFT code, r²SCAN relaxation, 2 runs (20 atoms, 6×6×6 k-mesh, spin-polarised, 2 steps): 60 to 73 s each on 16 vCPUs (AMD EPYC).", "Our DFT code, r²SCAN single point with band energies, 2 runs (20 atoms, 8×8×8 k-mesh, spin-polarised): 19 s (bands at 64 k-points) and 19 s (bands at 4 k-points) on 16 vCPUs (AMD EPYC).", "Together these used 9.1 vCPU-hours."]}}